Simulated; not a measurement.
{"formula": "Cu6As4S9", "space_group": "P1", "property": "band gap under pressure", "method": {"name": "r²SCAN, from cells of slightly less and more volume with the shape and atoms relaxed, at 0 K", "program": "dft", "known_error": "In our tests of r²SCAN on nine mostly stiff crystals without moments, the gap's dE/d ln V was on average 1.0 eV from the measured one and its dE/dP 7 meV per GPa, though a soft crystal's error per GPa can be many times that."}, "notes": ["The remaining notes are on the crystal's structure and ground state.", "r²SCAN puts Cu's and Ag's filled d levels too high, so such a compound's gap is typically 0.6 to 1.1 eV too narrow, and can close."], "values": {"gap_slope_with_pressure_meV_per_GPa": -35.2, "gap_slope_with_log_volume_eV": 2.29, "least_direct_gap_slope_with_log_volume_eV": 2.53, "hydrostatic_bulk_modulus_GPa": 65.2}, "structure": {"cell": {"a": 9.078, "b": 9.07, "c": 9.829, "alpha": 90.11, "beta": 107.75, "gamma": 109.44}, "sites": [["Cu", "1a", 0, 0, 0], ["Cu", "1a", 0.0441, 0.3502, 0.8063], ["Cu", "1a", 0.1327, 0.0503, 0.3971], ["Cu", "1a", 0.3369, 0.4508, 0.5994], ["Cu", "1a", 0.378, 0.7764, 0.4043], ["Cu", "1a", 0.4468, 0.143, 0.1904], ["Cu", "1a", 0.4979, 0.4978, 0.9969], ["Cu", "1a", 0.5759, 0.1692, 0.6014], ["Cu", "1a", 0.647, 0.5259, 0.3848], ["Cu", "1a", 0.6911, 0.9051, 0.1918], ["Cu", "1a", 0.8043, 0.5962, 0.8066], ["Cu", "1a", 0.8518, 0.9369, 0.6099], ["As", "1a", 0.091, 0.6983, 0.6134], ["As", "1a", 0.1764, 0.3894, 0.2177], ["As", "1a", 0.2558, 0.7536, 0.999], ["As", "1a", 0.2811, 0.0657, 0.7817], ["As", "1a", 0.5095, 0.8319, 0.7843], ["As", "1a", 0.756, 0.2549, 1.0007], ["As", "1a", 0.8713, 0.2854, 0.3738], ["As", "1a", 0.9286, 0.6106, 0.2052], ["S", "1a", 0.054, 0.1022, 0.8004], ["S", "1a", 0.0816, 0.4387, 0.5982], ["S", "1a", 0.1313, 0.7963, 0.3941], ["S", "1a", 0.2015, 0.1509, 0.2019], ["S", "1a", 0.2493, 0.4914, 1.0094], ["S", "1a", 0.3359, 0.1976, 0.6002], ["S", "1a", 0.4014, 0.5328, 0.3963], ["S", "1a", 0.4363, 0.8856, 0.2058], ["S", "1a", 0.4889, 0.2433, 0.9887], ["S", "1a", 0.549, 0.5988, 0.7955], ["S", "1a", 0.5932, 0.9258, 0.5995], ["S", "1a", 0.6343, 0.2735, 0.4048], ["S", "1a", 0.6999, 0.6543, 0.1972], ["S", "1a", 0.7409, 0.9893, 0.9866], ["S", "1a", 0.7831, 0.3352, 0.7942], ["S", "1a", 0.8367, 0.6815, 0.5946], ["S", "1a", 0.8799, 0.0429, 0.4027], ["S", "1a", 0.9964, 0.7473, 0.0107]], "relaxed_in": "r²SCAN", "starting_structure": "a measured one from the Crystallography Open Database"}, "ground_state": {"method": "r²SCAN", "program": "dft", "energy_above_hull_meV_per_atom": 32, "band_gap_eV": 0.49, "magnetic_order": "none"}, "notes_on_the_results": {"notes": ["With 2% less and more volume (steps of 0.02 in ln V), and the shape and atoms relaxed, the pressure changes by +1.36 and −1.24 GPa, which is a bulk modulus of 65.2 GPa. Each 1% of volume changes a by 0.32%, b by 0.33% and c by 0.34%, and the angles too.", "The r²SCAN gap changes by −47 meV when squeezed and by +45 meV when stretched, so dE/d ln V is 2.29 eV and dE/dP is −35.2 meV per GPa.", "The least direct gap changes by −52 meV when squeezed and by +50 meV when stretched, so its dE/d ln V is 2.53 eV and its dE/dP is −38.9 meV per GPa."]}, "run_times": {"this_property": ["r²SCAN relaxation in a fixed cell, 9 runs (38 atoms, 60 k-points): from 2.0 min (3 steps) to 4.0 min (5 steps) on 16 vCPUs (AMD EPYC), summing to 27 min.", "r²SCAN single point with band energies, 3 runs (38 atoms, 36 k-points, bands at 66 k-points): 75 to 86 s each on 16 vCPUs (AMD EPYC), summing to 4.0 min.", "Together these used 8.4 vCPU-hours."]}}